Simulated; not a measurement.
{"formula": "TiH2Br3", "space_group": "P6_3/mmc", "property": "orbital make-up of the electronic states", "method": {"name": "r²SCAN+U+rVV10 (U = 1.4 eV on Ti), with Löwdin's projections of the states", "program": "our DFT code", "known_error": "In our tests on eleven compounds of Cr to Ni, VASP's U, which acts on other orbitals than our DFT code's, gave the d states 1 to 9 points more of the valence edge, in one made the lowest empty state another band's, and moved the d states' centre up by up to 0.4 eV and the anion's p down by up to 0.6 in the five where those were compared, while another choice of orbitals often changes a share by 10 to 60% of itself."}, "notes": ["Our DFT code projects the states on free atoms' orbitals, made orthogonal by Löwdin's method, and our own script averages over energy, so counts and shares are approximate.", "A shell's centre is the mean energy of the middle 80% of its filled states, over all its element's atoms, and its marks are the means around their 10% and 90% points. Its count includes its share of the bonds, so a formally empty shell has one too.", "Energies are from the valence-band top, and states are counted down to −12 eV, or −17 for Ti 3d and Br 4p. A shell may have gaps between its marks, so its centre is a mean and needn't be a level. Weight in a distant band can pull a mark far out, and the centre too.", "The U lowers the filled states of the shell that it acts on and raises the empty ones, so these figures depend on its size.", "The shares of the highest filled and the lowest empty state are means over any states that are degenerate with them. Those within 0.3 eV can differ, since a flatter band nearby can outweigh that state.", "The rest of the states lies in shells that aren't named, such as most elements' outer s, or in no orbital, as between the atoms. Most metals' empty p shells aren't projected on, so their neighbours' counts and shares take in part of that weight.", "These states are calculated without spin–orbit coupling, which would split Br 4p.", "The remaining notes are on the crystal's structure and ground state.", "In our tests on five chlorides and bromides, the gap in r²SCAN with a U was up to 1.5 eV too narrow.", "r²SCAN+U+rVV10 can choose the wrong magnetic order, or give one to a crystal that really has none.", "A U can give moments to a compound with one d electron that really has none, as it does the metal SrVO₃, and VO₂, whose ions really pair."], "caution": "The crystal's structure or ground state is in some doubt; see the notes after the results.", "structure": {"cell": {"a": 7.391, "c": 6.165}, "sites": [["Ti", "2a", 0, 0, 0], ["H", "4f", "1/3", "2/3", 0.1896], ["Br", "6h", 0.8381, 0.6762, 0.25]], "relaxed_in": "r²SCAN+U+rVV10 (U = 1.4 eV on Ti)", "starting_structure": "a calculated one from the Alexandria database"}, "values": {"filled_shells": {"Ti 3d": {"electrons_per_atom": 2.5, "centre_eV": -2.4, "lower_mark_eV": null, "upper_mark_eV": -0.2}, "H 1s": {"electrons_per_atom": 1.0, "centre_eV": -4.78, "lower_mark_eV": -4.9, "upper_mark_eV": -4.0}, "Br 4p": {"electrons_per_atom": 5.4, "centre_eV": -2.71, "lower_mark_eV": -4.1, "upper_mark_eV": -1.4}}, "shares_within_0.3_eV_of_the_valence_band_top_percent": {"Ti 3d": 69, "Br 4p": 30, "the rest": 1}, "shares_within_0.3_eV_of_the_conduction_band_bottom_percent": {"Ti 3d": 86, "Br 4p": 13, "the rest": 1}, "shares_of_the_highest_filled_state_percent": {"Ti 3d": 69, "Br 4p": 31}, "shares_of_the_lowest_empty_state_percent": {"Ti 3d": 87, "Br 4p": 11, "the rest": 2}}, "ground_state": {"method": "r²SCAN+U+rVV10", "program": "our DFT code", "energy_above_hull_meV_per_atom": 26, "magnetic_order": "antiferromagnetic", "kind_of_order_is_decided_in_this_method": false}, "notes_on_the_results": {"notes": ["Part of Ti 3d lies far down, among the s bands, which pull its lower mark down to −6.2 eV, so that isn't given as a value.", "The remaining notes are on the crystal's structure and ground state.", "The magnetic order is undecided, since the states that were compared may fill their orbitals differently.", "The electrons with a U may settle in several states, and this is the lowest that a search found in this cell."]}, "run_times": {"this_property": ["Our DFT code, r²SCAN+U+rVV10 single point with density of states (24 atoms, 48 k-points, 360-point k-mesh for the density of states, spin-polarised): 93 s on 16 vCPUs (Intel Xeon)."]}}